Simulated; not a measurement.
{"molecule": "SiCl2Br", "what": "The cross section and rate for the ionisation of bromodichlorosilyl radical by electrons, with its polarisability, in the gas", "formula": "BrCl2Si", "about": "Each species is calculated as one molecule in vacuum, in its lowest form found. Molecules are chosen to fill series, and some have never been made.", "series": ["The ions of MCl2Br, in the gas", "The ions of SiBrX2, in the gas", "The ions of SiCl2X, in the gas", "The ions of SiClₙBr, in the gas", "The ions of SiCl₃₋ₙBrₙ, in the gas", "The ions of SiCl2Brₙ, in the gas"], "method": {"structure": "The lowest form found of the neutral, a doublet, from starts that the learned potential OrbMol-v2 proposed. It was relaxed in ωB97X-D3(BJ), in PySCF.", "cross_section": "The binary-encounter-Bethe (BEB) model of Kim and Rudd (Phys. Rev. A 50, 3954), a formula with no fitted constant, on the binding and kinetic energies of Hartree–Fock orbitals from PySCF 2.15.1. Those are in def2-TZVP. The level with the largest share (93%) of the orbital that ωB97X-D3(BJ)'s ion lacks is moved to ωB97M-V's vertical ionisation energy, as is any that lies above that, and the others keep Hartree–Fock's energies, which are often too deep. The rates depend strongly on those levels, so they're rougher than the peak. It's the total over all the ions that a collision gives, but leaves out excitation followed by autoionisation. Orbitals of like energies are listed together. Atoms beyond Ne have that basis uncontracted, and SBKJC core potentials, after Huo and Kim (Chem. Phys. Lett. 319, 576). Ionisation from those cores is left out.", "on_G₀W₀'s_levels": "The same sum, on ωB97X-D3(BJ)'s orbitals in that basis, with their binding energies from PySCF's G₀W₀ (density-fitted, by analytic continuation), and with no level moved. Each estimates a band of the photoelectron spectrum, without spin–orbit coupling, though beyond about 20 eV a real band often breaks up into satellites. Levels that DFT puts deeper than 40 eV only keep DFT's energies, and are marked so. A level's make-up is Löwdin's, in the free atoms' orbitals. Each spin has levels of its own, which only roughly stand for the ion's multiplets.", "dipole_and_polarisability": "ωB97M-V without its VV10 term, in PySCF, with all electrons in x2c-TZVPPall and diffuse functions. The polarisability is the electronic part alone, from the dipole in small static fields."}, "checks_against_measurements": ["On 13 measured peak cross sections of main-group molecules (etchants, CO2 and halides of Si, Ga, Ge and Sn), BEB on Hartree–Fock's levels is off by a mean of 1.54 Å² (20.6%), and it misses the limits that were set beforehand (20% in values, 50% in their differences, and 85% of those with the right sign). Its mean signed error is -9.8%, and its largest is 3.71 Å². Its differences between related molecules are 38% off, and 10 of the 11 that are clearly not zero have the right sign. On those 13, BEB on G₀W₀'s levels is off by 22.7%, and misses the limits too. On 7 more (alcohols, oxides of nitrogen and C2H2), which are too few to judge, the two are off by 12.5% and 20.6%, or 16.1% and 19.5% with a rough value for SiMe4.", "The rates, and the cross sections away from the peak, aren't checked.", "On 240 measured photoelectron bands up to 20 eV, of 50 small closed-shell molecules with no metal (matched in order), G₀W₀ is off by a mean of 0.24 eV (1.6%) and at most 1.0 eV, which passes the limit of 3% that was set beforehand. On 58 measured first bands of closed shells, many with heavy atoms, G₀W₀ is off by a mean of 0.15 eV (1.3%) and at most 0.5 eV, which passes the limit of 3% that was set beforehand. Radicals' aren't checked.", "On 16 measured polarisabilities (of hydrides, halides, three metallocenes and OsO4), ωB97M-V is off by a mean of 0.31 Å³ (3.6%), which passes the limit of 6% that was set beforehand, as do its trends. It had no case like this one, so this counts as unchecked."], "vertical_ionisation_energy_eV": {"ωB97M-V": 8.88, "PBE0-D3(BJ)": 9.02, "r²SCAN-D4": 9.01, "B2GP-PLYP-D3(BJ)": 8.94, "CCSD(T)": 8.95}, "Hartree–Fock_orbitals_[binding_eV,kinetic_eV,electrons]": [[10.0, 19.5, 1, "moved to the ionisation energy"], [11.9, 19.5, 3], [12.2, 19.6, 1], [13.1, 23.4, 3], [13.5, 22.3, 3], [14.1, 20.2, 1], [14.9, 18.7, 2], [15.3, 18.9, 1], [15.4, 21.8, 1], [15.8, 22.1, 1], [18.4, 17.2, 1], [19.4, 15.6, 1], [28.8, 13.2, 2], [30.2, 14.9, 2], [31.1, 12.8, 2]], "BEB_cross_section_Å²": {"10 eV": 0.132, "12 eV": 0.375, "15 eV": 1.75, "20 eV": 4.96, "30 eV": 9.08, "50 eV": 12.2, "70 eV": 12.6, "100 eV": 11.9, "200 eV": 9.06, "500 eV": 5.12, "1000 eV": 3.05}, "its_peak": {"eV": 66, "Å²": 12.6}, "BEB_rate_coefficient_for_Maxwellian_electrons_m³_per_s": {"kT = 2 eV": {"value": 3e-16, "with_the_methods'_highest_and_lowest_ionisation_energies": [2.9e-16, 3e-16]}, "kT = 3 eV": {"value": 2.6e-15, "with_the_methods'_highest_and_lowest_ionisation_energies": [2.5e-15, 2.6e-15]}, "kT = 5 eV": {"value": 1.7e-14, "with_the_methods'_highest_and_lowest_ionisation_energies": [1.7e-14, 1.7e-14]}, "kT = 10 eV": {"value": 9.1e-14, "with_the_methods'_highest_and_lowest_ionisation_energies": [9e-14, 9.1e-14]}}, "on_G₀W₀'s_levels": {"G₀W₀_levels_[binding_eV,kinetic_eV,electrons,make-up]": [[9.3, 19.6, 1, "31% Si 3p, 25% Cl 3p"], [11.4, 20.2, 3, "77% Br 4p, 22% Cl 3p"], [11.7, 19.9, 1, "76% Br 4p, 22% Cl 3p"], [12.3, 24.2, 2, "94% Cl 3p"], [12.7, 22.2, 4, "78% Cl 3p"], [13.3, 19.5, 1, "76% Cl 3p"], [13.8, 18.4, 1, "66% Cl 3p, 23% Si 3p"], [14.3, 18.9, 2, "42% Cl 3p, 35% Br 4p"], [14.7, 21.8, 2, "76% Cl 3p"], [17.3, 16.8, 1, "45% Cl 3p, 25% Si 3s"], [17.8, 15.8, 1, "39% Cl 3p, 32% Si 3s"], [24.8, 13.7, 2, "78% Br 4s"], [25.6, 15.0, 2, "86% Cl 3s"], [26.4, 12.5, 2, "70% Cl 3s"]], "BEB_cross_section_Å²": {"10 eV": 0.0781, "12 eV": 0.417, "15 eV": 2.26, "20 eV": 5.84, "30 eV": 10.4, "50 eV": 13.6, "70 eV": 13.9, "100 eV": 13.1, "200 eV": 9.84, "500 eV": 5.53, "1000 eV": 3.29}, "its_peak": {"eV": 64, "Å²": 13.9}, "BEB_rate_coefficient_for_Maxwellian_electrons_m³_per_s": {"kT = 2 eV": 3.4e-16, "kT = 3 eV": 3e-15, "kT = 5 eV": 2e-14, "kT = 10 eV": 1e-13}, "agreement": "Its first level, at 9.25 eV, is 4% above ωB97M-V's vertical ionisation energy without its spin–orbit shift. Its peak is 11% above that on Hartree–Fock's levels, and its rate at kT = 3 eV is 17% above theirs."}, "in_ωB97M-V": {"dipole_moment_D": 0.61, "mean_polarisability_Å³": 11.5}, "atoms_in_ωB97X-D3(BJ)_Å": "Si 0.000 0.000 0.000; Cl 1.445 -1.082 -0.951; Cl 0.610 1.942 0.128; Br -0.314 -0.808 2.024", "run_times": ["ωB97X-D3(BJ) relaxations of a neutral species, with its vibrations, and its single points in four functionals and with spin–orbit coupling, and its ions at that structure, its Hartree–Fock orbitals and its dipole in small fields, in PySCF (4 atoms): 512 s on 4 vCPUs (Intel Xeon).", "ωB97X-D3(BJ) single points of a neutral and its cation, with the neutral's Hartree–Fock orbitals and G0W0 levels, in PySCF (4 atoms): 52 s on 4 vCPUs (AMD EPYC)."]}